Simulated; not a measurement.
{"property": "cleavage", "host": "CuAu", "host_structure": "L1₀", "plane": "(1 1 0)", "series": ["The cleavage of L1₀ CuAu", "The cleavage of L1₀ crystals on (1 1 0)"], "definition": "The work of separation is the energy to part the crystal at a cut, per unit area, and so is the sum of the two new faces' energies. The rigid one moves the two sides apart with no atom relaxed, and the traction is its slope with the opening. The cut is the one with the lowest relaxed work that was found in the plane's own cell, and the lowest work also counts any wider cell that was searched. Griffith's toughness is the stress intensity at which a sharp mode-I crack on this plane releases the lowest work, by anisotropic elasticity in plane strain. It is given as a range over the directions of the crack's front. It leaves out lattice trapping and plastic flow, so a ductile metal's real toughness is far higher. The z axis is the plane's normal, so a slab's upper face is (1 1 0).", "method": "r²SCAN in VASP 6.6.1 (a patched build), on 12 atoms that are 17.1 Å thick, in a cell of 2.84 × 3.59 Å, with about 12.5 Å of vacuum once they're apart. The learned potential PET-MAD ranked 1 cut of the plane's own cell, and searched the lowest for other forms, in 58 relaxations from shakes and bursts of heat. It searched 3 doubled cells and the 2×2 one likewise, for reconstructions and stepped cuts, in 1810 more. r²SCAN then relaxed the starts that are listed, and every value and structure here is DFT's. No atom was added or removed, and a reconstruction of a longer period would be missed. Proposed forms in which a layer peels off were left out, since in a metastable crystal they begin another phase. So were clean faces on which the search's heat or hard shakes had put an atom on another element's site, or sunk one metal below another, which takes diffusion. The slab's middle, with 4 of its atoms, was held as in the crystal. The rest was relaxed on 80 k-points, and the energy is on 196 k-points, with Methfessel–Paxton smearing of 0.2 eV and, where its faces differ, a dipole correction. A relaxation had that only if the slab has a gap and its two vacuum levels differ by over 1 eV. The closed cell has the same points in the plane, and its cut was opened by lengthening its third vector, with fewer points along that as it opens, which can move the curve's tail by up to 3% of the work. All values are from plane waves to 600 eV and the PAW datasets Cu_GW and Au_sv_GW. Stresses were corrected for the basis's Pulay stress. The clean cells were run without spin. PBEsol, RPBE and r²SCAN+rVV10 repeated the key energies, and the traction at r²SCAN's peak, as single points on its structures, strained to their own lattices, but for r²SCAN+rVV10, which is on r²SCAN's. The other functionals had the starting moments of r²SCAN's magnetic states, and tried no others. Bader's charges are from critic2. Neighbours are listed out to 3.29 Å, or to 1.22 times the nearest one's distance if that is more, and gaps are those on the k-mesh. There is no spin–orbit coupling, zero-point motion or temperature.", "known_errors": "The main method missed its check against published measurements, most of them taken from abstracts or at second hand: Griffith's toughness was off by 64% (1.3 MPa√m) at the median of 12 measured planes of metallic crystals, and too low in 9, as plastic flow adds to the real one, and the order was right in 60% of the pairs whose measurements differ by over 30%. The plane of lowest toughness was one that is seen to cleave most readily in 36 of 47 crystals. In a sample of planes, a finer k-mesh or a thicker slab moved the work by under 1%, but by 3% where a face reconstructs deeply. Single points in a second code, our DFT code, on the same structures gave most works within 2%, and all within about 4%. With dispersion a slab still attracts its images: twice the vacuum raised such functionals' works by up to 0.013 J/m², which is 3% of a layered crystal's. A harder search of the wider cells was then added wherever a wider form competes, except in metallic elements, but such a plane may have a still lower one. The traction is that of the cut of the lowest rigid work, and on the learned potential another cut's peak is over 10% lower in 4% of planes.", "rigid_work_of_separation_J_per_m2": {"r2SCAN": 2.92, "PBEsol": 3.21, "RPBE": 2.02, "r2SCAN+rVV10": 3.57}, "relaxed_work_of_separation_J_per_m2": {"r2SCAN": 2.71, "PBEsol": 3.0, "RPBE": 1.863, "r2SCAN+rVV10": 3.35}, "relaxed_work_of_separation_in_a_wider_cell_J_per_m2": {"r2SCAN": 2.53, "PBEsol": 2.84, "RPBE": 1.731, "r2SCAN+rVV10": 3.2}, "agreement_on_the_lowest_work": "The methods span 1.47 J/m², or 57% of their mean size.", "peak_traction_GPa": {"r2SCAN": 17.2, "PBEsol": 19.5, "RPBE": 13.3, "r2SCAN+rVV10": 19.1}, "agreement_on_the_traction": "The methods span 6.2 GPa, or 36% of their mean size.", "opening_at_the_peak_r2SCAN_ang": 0.7, "Griffith_toughness_r2SCAN_MPa_sqrt_m": [0.425, 0.514], "stiffness_along_the_normal_r2SCAN_GPa": 172, "cut": {"bonds_broken_in_the_cell": "4 Cu–Au of 2.70 Å, 1 Au–Au of 2.84 Å, 1 Cu–Cu of 2.84 Å", "outermost_atoms": "1 Cu on the upper face and 1 Au on the lower", "gap_between_its_atomic_planes_ang": 1.42, "bonds_broken_per_nm2": 58.8, "rigid_work_per_broken_bond_r2SCAN_eV": 0.31}, "perfect_crystal_r2SCAN": {"space_group": "P4/mmm (123)", "conventional_cell_to_which_the_indices_refer": {"a_ang": 4.023, "c_ang": 3.589}, "atoms": [{"element": "Au", "neighbours_ang": "8 Cu at 2.695, 4 Au at 2.845", "bader_charge_e": -0.34}, {"element": "Cu", "neighbours_ang": "8 Au at 2.695, 4 Cu at 2.845", "bader_charge_e": 0.34}]}, "rigid_opening_r2SCAN": {"columns": ["opening_ang", "energy_J_per_m2", "traction_GPa"], "rows": ["0 | 0.0 | 0.02", "0.15 | 0.078 | 9.43", "0.3 | 0.258 | 14.3", "0.45 | 0.489 | 16.5", "0.6 | 0.741 | 17.2", "0.7 | 0.893 | 17.2", "0.8 | 1.062 | 17.1", "1.05 | 1.457 | 14.9", "1.4 | 1.914 | 11.4", "1.9 | 2.364 | 7.05", "2.6 | 2.694 | 3.16", "3.6 | 2.858 | 0.83", "apart | 2.92 | –"]}, "starts_on_the_coarser_mesh_r2SCAN": [{"start": "the rigid cut", "work_J_per_m2": 2.71, "ended": "as the one given"}, {"start": "a shake of the best", "work_J_per_m2": 2.71}, {"start": "the potential's lowest", "cells": 2, "cut": "another, which is stepped", "work_J_per_m2": 2.53, "ended": "as the one given"}, {"start": "the potential's lowest", "cells": 2, "cut": "another, which is stepped", "work_J_per_m2": 2.7}], "relaxed_slab_r2SCAN": {"work_function_eV": {"upper_face": 4.18, "lower_face": 5.06}, "outermost_atoms_of_the_upper_face": [{"element": "Cu", "depth_ang": 0.0, "moved_outwards_ang": -0.22, "moved_sideways_ang": 0.0, "neighbours_ang": "4 Au at 2.564, 1 Cu at 2.634, 2 Cu at 2.845", "bader_charge_e": 0.26}, {"element": "Au", "depth_ang": 1.15, "moved_outwards_ang": 0.05, "moved_sideways_ang": 0.0, "neighbours_ang": "4 Cu at 2.564, 4 Cu at 2.727, 2 Au at 2.845, 1 Au at 2.885", "bader_charge_e": -0.42}], "outermost_atoms_of_the_lower_face": [{"element": "Au", "depth_ang": 0.0, "moved_outwards_ang": 0.04, "moved_sideways_ang": 0.0, "neighbours_ang": "4 Cu at 2.668, 2 Au at 2.845, 1 Au at 2.866", "bader_charge_e": -0.24}, {"element": "Cu", "depth_ang": 1.37, "moved_outwards_ang": 0.09, "moved_sideways_ang": 0.0, "neighbours_ang": "4 Au at 2.668, 4 Au at 2.736, 2 Cu at 2.845, 1 Cu at 2.903", "bader_charge_e": 0.38}], "structure": {"cell_ang": [[2.845, 0.0, 0.0], [0.0, 3.589, 0.0], [0.0, 0.0, 28.1]], "atoms_ang": ["Au -1.422 1.794 6.213", "Cu 0.000 0.000 7.582", "Au -1.422 1.794 9.079", "Cu 0.000 0.000 10.484", "Au -1.422 1.794 11.939", "Cu 0.000 0.000 13.362", "Au -1.422 1.794 14.784", "Cu 0.000 0.000 16.206", "Au -1.422 1.794 17.632", "Cu 0.000 0.000 19.036", "Au -1.422 1.794 20.517", "Cu 0.000 0.000 21.670"]}}, "slab_in_the_wider_cell_r2SCAN": {"cell": "2.84 × 7.18 Å", "sort": "a stepped cut, which shares the atoms otherwise between the sides", "work_function_eV": 4.67, "outermost_atoms_of_either_face": [{"element": "Cu", "depth_ang": 0.0, "neighbours_ang": "1 Cu at 2.418, 4 Au at 2.595, 2 Cu at 2.845", "bader_charge_e": 0.24}, {"element": "Au", "depth_ang": 0.89, "neighbours_ang": "2 Cu at 2.595, 2 Cu at 2.653, 2 Au at 2.845, 2 Cu at 2.880, 1 Au at 2.955, 1 Au at 3.214", "bader_charge_e": -0.3}, {"element": "Cu", "depth_ang": 2.42, "neighbours_ang": "1 Cu at 2.418, 4 Au at 2.684, 3 Cu at 2.842, 4 Au at 2.880", "bader_charge_e": 0.36}, {"element": "Cu", "depth_ang": 2.45, "neighbours_ang": "4 Au at 2.653, 4 Au at 2.687, 1 Cu at 2.803, 2 Cu at 2.845", "bader_charge_e": 0.34}], "structure": {"cell_ang": [[2.845, 0.0, 0.0], [0.0, 7.177, 0.0], [0.0, 0.0, 29.6]], "atoms_ang": ["Au -1.423 1.981 7.550", "Au -1.423 5.196 7.550", "Cu 0.000 0.000 6.664", "Cu 0.000 3.589 9.110", "Au -1.423 1.781 10.499", "Au -1.423 5.396 10.499", "Cu 0.000 0.000 9.082", "Cu 0.000 3.589 11.913", "Au -1.423 1.794 13.362", "Au -1.423 5.383 13.362", "Cu 0.000 0.000 11.920", "Cu 0.000 3.589 14.784", "Au -1.423 1.794 16.206", "Au -1.423 5.383 16.206", "Cu 0.000 0.000 14.784", "Cu 0.000 3.589 17.648", "Au -1.423 1.807 19.069", "Au -1.423 5.370 19.069", "Cu 0.000 0.000 17.655", "Cu 0.000 3.589 20.486", "Au -1.423 1.607 22.017", "Au -1.423 5.570 22.017", "Cu 0.000 0.000 20.458", "Cu 0.000 3.589 22.904"]}}, "run_times": ["r²SCAN relaxation of the crystal, in VASP (2 atoms): 248 s on 16 vCPUs (AMD EPYC).", "a search of cuts and their faces on the learned potential PET-MAD (12 atoms): 100 s on 16 vCPUs (Intel Xeon).", "r²SCAN relaxation of a slab, in VASP (12 atoms): 704 s on 16 vCPUs (AMD EPYC).", "r²SCAN relaxation of a slab, from a shake, in VASP (12 atoms): 1,208 s on 16 vCPUs (Intel Xeon).", "r²SCAN single point of the closed cell, in VASP (12 atoms): 716 s on 16 vCPUs (AMD EPYC).", "r²SCAN single point of a slab, in VASP, 2 runs (12 atoms): 753 to 1,056 s each on 16 vCPUs (AMD EPYC).", "r²SCAN single point of a partly opened cut, in VASP, 11 runs (12 atoms): 354 to 941 s each on 16 vCPUs (AMD EPYC, Intel Xeon).", "PBEsol relaxation of the crystal, in VASP (2 atoms): 95 s on 16 vCPUs (AMD EPYC).", "PBEsol single point of the closed cell, in VASP (12 atoms): 248 s on 16 vCPUs (AMD EPYC).", "PBEsol single point of a slab, in VASP, 2 runs (12 atoms): 336 to 406 s each on 16 vCPUs (AMD EPYC).", "PBEsol single point of a partly opened cut, in VASP (12 atoms): 359 s on 16 vCPUs (AMD EPYC).", "RPBE relaxation of the crystal, in VASP (2 atoms): 138 s on 16 vCPUs (AMD EPYC).", "RPBE single point of the closed cell, in VASP (12 atoms): 256 s on 16 vCPUs (AMD EPYC).", "RPBE single point of a slab, in VASP, 2 runs (12 atoms): 534 to 696 s each on 16 vCPUs (AMD EPYC).", "RPBE single point of a partly opened cut, in VASP (12 atoms): 310 s on 16 vCPUs (AMD EPYC).", "r²SCAN+rVV10 single point of the closed cell, in VASP (12 atoms): 615 s on 16 vCPUs (AMD EPYC).", "r²SCAN+rVV10 single point of a slab, in VASP, 2 runs (12 atoms): 689 to 991 s each on 16 vCPUs (AMD EPYC).", "r²SCAN+rVV10 single point of a partly opened cut, in VASP (12 atoms): 740 s on 16 vCPUs (AMD EPYC).", "a search of faces in a wider cell on the learned potential PET-MAD, 16 runs (24 to 48 atoms): 231 to 2,763 s each on 16 vCPUs (AMD EPYC, Intel Xeon).", "r²SCAN relaxation of a slab, in VASP, 3 runs (24 atoms): 823 to 1,633 s each on 32 vCPUs (AMD EPYC, Intel Xeon).", "r²SCAN single point of a slab, in VASP, 2 runs (24 atoms): 1,014 to 1,045 s each on 32 vCPUs (AMD EPYC).", "PBEsol single point of a slab, in VASP, 2 runs (24 atoms): 690 to 1,110 s each on 32 vCPUs (AMD EPYC).", "RPBE single point of a slab, in VASP, 2 runs (24 atoms): 872 to 895 s each on 32 vCPUs (AMD EPYC, Intel Xeon).", "r²SCAN+rVV10 single point of a slab, in VASP, 2 runs (24 atoms): 1,241 to 2,854 s each on 32 vCPUs (AMD EPYC).", "r²SCAN phonons and stiffness of the unstrained crystal, in VASP (32 atoms): 3,026 s on 32 vCPUs (Intel Xeon)."]}